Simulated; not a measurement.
{"formula": "LiRh3Cd4", "space_group": "I4/mmm", "property": "electric field gradients and quadrupole couplings", "method": {"name": "r²SCAN", "program": "dft", "known_error": "In our tests on 74 crystals, 83 quadrupole couplings of various elements lay typically 10% from the measured ones, and within 25% four times in five, though small ones can be far off."}, "notes": ["The gradients are for atoms at rest. Vzz is the tensor's principal value of largest size. A site's number counts its element's sites in the structure's order."], "caution": "Some of these results are doubtful; see the notes after them.", "values": {"sites": {"Li": {"Vzz_1e21_V_per_m2": 0.0}, "Rh1": {"Vzz_1e21_V_per_m2": -2.78, "asymmetry": 0.0}, "Rh2": {"Vzz_1e21_V_per_m2": 1.02, "asymmetry": 0.0}, "Cd": {"Vzz_1e21_V_per_m2": -5.02, "asymmetry": 0.87}}}, "structure": {"cell": {"a": 4.524, "c": 12.759}, "sites": [["Li", "2a", 0, 0, 0], ["Rh", "2b", 0, 0, 0.5], ["Rh", "4e", 0, 0, 0.2521], ["Cd", "8g", 0, 0.5, 0.1261]], "relaxed_in": "r²SCAN", "starting_structure": "a calculated one from the Alexandria database"}, "ground_state": {"method": "r²SCAN", "program": "dft", "energy_above_hull_meV_per_atom": 0, "magnetic_order": "none"}, "notes_on_the_results": {"notes": ["At Li, Vzz is under 0.005 in size, and is counted as zero.", "At Rh1, Rh2 and Cd, a coarser mesh of k-points may change the gradient by up to a quarter, or by 0.04 × 10²¹ V/m² where it is small.", "Where the asymmetry is near 1, Vzz's sign and axis say little."]}, "run_times": {"this_property": ["r²SCAN single point with electric field gradients (8 atoms, 3,087 k-points): 19 s on 16 vCPUs (Intel Xeon).", "r²SCAN single point with electric field gradients (8 atoms, 1,600 k-points): 30 s on 4 vCPUs (Intel Xeon).", "Together these used 7.1 vCPU-minutes."]}}